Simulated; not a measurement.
{"material": "amorphous La₀.₈Y₀.₂O₁.₀₉N₀.₂₇ on monolayer MoSe₂", "family": "amorphous insulators on monolayer channels", "design": {"channel": "MoSe2", "host": "La", "guest": "Y", "share": 0.2, "nitrogen": 0.2}, "what": "one periodic stack of amorphous La₀.₈Y₀.₂O₁.₀₉N₀.₂₇ and monolayer MoSe₂, with two interfaces", "formula": "La36Mo12Y9H8N13O52Se24", "method": "A stack is periodic, with one perfect trigonal prismatic sheet of 12 formula units between the two faces of a film of the insulator. The film was melted and quenched alone by the learned potential PET-MAD, with every mass set to 25 u, and four hydrogens on each face, which extra anions balance (two H₂O in an oxide). Restraints kept it within 21 Å, the anions apart, and each hydrogen on an anion near its face. That potential, with D3's dispersion, laid the sheet on the film and set the stack's height. Then r²SCAN+rVV10 relaxed its atoms for up to about eight steps at Γ, and r²SCAN at one other k-point lined up the sheet and the film's middle by the potentials at their atoms. The insulator's edges are medians over 6 cells of the glass alone, which PET-MAD quenched and r²SCAN relaxed. They are from PBE0 with 1/ε∞ of exact exchange, in one snapshot of PET-MAD's zero-point and 300 K vibrations. The sheet is cut from the 2H crystal, as r²SCAN+rVV10 relaxes that. Its edges are the free sheet's in HSE06, each moved as spin–orbit coupling moves r²SCAN's. The code is our DFT code, but for the crystal, the spin–orbit shifts and the glass's ε∞, which are VASP's.", "check_against_measurements": {"summary": "This method failed its check, against 20 barriers for holes by photoemission on MoS₂ and WS₂ of one or more layers. A change of insulator was 1.31 eV off (root mean square), where 0.5 was allowed and predicting no change gives 1.28. The values were 1.0 eV off, and the worst, one each of TiO₂ and ZnO, 2.5 eV. Three changes of channel on silica were 0.95 eV off, against 0.57. Six conduction edges by internal photoemission were from 0.4 eV too low to 1.4 eV too high. These figures are from before hydrogen was tethered to the anions in the melt. The channel's gap, which the barrier for electrons subtracts, is unchecked, as are the density, the permittivity and the bonds.", "properties": {}}, "caveats": ["The barriers rest on the dipoles of the film's faces, which the potential and the assumed amount of hydrogen set, and the standard errors leave that out. The potential feels no long-range field, and nothing keeps a film unpolarised. So a stack's barriers are for the film's middle, between faces whose own can differ by 2 eV. An insulator that is grown on a sheet may meet it quite differently, and its screening of the sheet's gap isn't included.", "A stack has a gap if r²SCAN gives it over 0.3 eV at its one k-point. The others are averaged in, and the mean is unsound if they are the majority.", "By our own rule, a cell is partly crystallised if its cations' strongest Bragg peak is over half a perfect crystal's. Glassy ones have 0.15 to 0.4 of it, and some lie between.", "The hybrid's gaps of these glasses can miss those of real films by about 2 eV either way. Silica's is 9.9 eV against a measured 8.9 (Afanas'ev and Stesmans, 2000).", "The quick quench leaves defects in some films, such as molecules of water, or silicon with under four anions."], "this_stack": {"electron_barrier_ev": 2.355, "hole_barrier_ev": -0.867, "r2scan_gap_at_one_k_point_ev": 0.313}, "mean_of_all_stacks": {"electron_barrier_ev": null, "hole_barrier_ev": null, "percent_with_a_gap": 6.25}, "partly_crystallised": false, "strongest_bragg_peak_of_the_cations": 0.436, "closest_pair_across_without_hydrogen": {"atoms": "Se–N", "angstrom": 2.51}, "hydrogens_on_no_anion": 0, "oxygens_with_two_or_more_hydrogens": 0, "quench_ps": 15.0, "structure_from_learned_potential": {"lattice_angstrom": [[11.46, 0.0, 0.0], [-5.73, 9.924, 0.0], [0.0, 0.0, 25.231]], "sites_fractional": [["Mo", 0.1715, 0.682, 0.0568], ["Se", 0.8368, 0.3473, 0.9899], ["Se", 0.8375, 0.3477, 0.1209], ["Mo", 0.3391, 0.0154, 0.0556], ["Se", 0.0055, 0.681, 0.9901], ["Se", 0.0027, 0.6811, 0.1215], ["Mo", 0.172, 0.1821, 0.0548], ["Se", 0.838, 0.8486, 0.9891], ["Se", 0.838, 0.8477, 0.1202], ["Mo", 0.3411, 0.5128, 0.0574], ["Se", 0.0038, 0.1813, 0.9893], ["Se", 0.0035, 0.1828, 0.1184], ["Mo", 0.5052, 0.8474, 0.0568], ["Se", 0.1776, 0.516, 0.993], ["Se", 0.1717, 0.514, 0.1214], ["Mo", 0.5026, 0.346, 0.0552], ["Se", 0.1717, 0.0145, 0.9894], ["Se", 0.1712, 0.0141, 0.1199], ["Mo", 0.672, 0.6814, 0.0548], ["Se", 0.338, 0.3482, 0.9892], ["Se", 0.3375, 0.345, 0.1224], ["Mo", 0.8367, 0.0142, 0.055], ["Se", 0.5032, 0.6801, 0.9912], ["Se", 0.5078, 0.6812, 0.1219], ["Mo", 0.6702, 0.1804, 0.0555], ["Se", 0.3386, 0.8473, 0.9915], ["Se", 0.3379, 0.8487, 0.1222], ["Mo", 0.8378, 0.5143, 0.0552], ["Se", 0.5036, 0.1803, 0.9899], ["Se", 0.5044, 0.1812, 0.1213], ["Mo", 0.0041, 0.8476, 0.055], ["Se", 0.6707, 0.5131, 0.9894], ["Se", 0.6699, 0.5136, 0.1197], ["Mo", 0.0039, 0.3485, 0.0549], ["Se", 0.669, 0.0123, 0.99], ["Se", 0.6723, 0.0157, 0.1213], ["O", 0.8926, 0.9685, 0.7688], ["O", 0.7967, 0.5847, 0.4351], ["La", 0.2968, 0.1325, 0.6961], ["La", 0.8932, 0.8176, 0.7085], ["La", 0.3793, 0.3973, 0.379], ["O", 0.5035, 0.107, 0.4891], ["O", 0.9966, 0.156, 0.555], ["La", 0.9318, 0.2999, 0.8508], ["La", 0.6705, 0.3484, 0.4521], ["N", 0.9344, 0.8429, 0.5464], ["La", 0.3384, 0.6917, 0.8731], ["O", 0.3762, 0.5651, 0.6778], ["O", 0.9192, 0.655, 0.6587], ["Y", 0.2568, 0.5536, 0.7507], ["La", 0.591, 0.2558, 0.7928], ["La", 0.808, 0.0986, 0.2492], ["O", 0.3287, 0.7511, 0.6002], ["O", 0.7643, 0.9205, 0.4509], ["O", 0.562, 0.8646, 0.5418], ["O", 0.4736, 0.2677, 0.3972], ["La", 0.9828, 0.1909, 0.7357], ["O", 0.2929, 0.7439, 0.3197], ["N", 0.2907, 0.7867, 0.4687], ["La", 0.67, 0.1416, 0.6801], ["La", 0.9144, 0.8432, 0.2586], ["La", 0.0219, 0.7063, 0.4725], ["La", 0.5239, 0.9273, 0.4465], ["O", 0.596, 0.0421, 0.2765], ["Y", 0.1129, 0.0262, 0.5821], ["O", 0.2876, 0.4565, 0.5595], ["La", 0.5515, 0.4944, 0.6966], ["O", 0.1625, 0.6633, 0.7103], ["O", 0.3999, 0.7669, 0.7849], ["La", 0.6613, 0.6875, 0.4188], ["N", 0.244, 0.0906, 0.7914], ["Y", 0.2405, 0.6221, 0.5289], ["O", 0.2681, 0.172, 0.5251], ["O", 0.4904, 0.4812, 0.4617], ["O", 0.8495, 0.3009, 0.4731], ["O", 0.565, 0.5685, 0.3357], ["N", 0.6247, 0.6185, 0.6084], ["O", 0.4848, 0.7401, 0.3944], ["La", 0.9161, 0.4846, 0.7217], ["La", 0.4846, 0.4185, 0.5537], ["La", 0.9529, 0.3392, 0.3891], ["La", 0.7945, 0.946, 0.541], ["O", 0.503, 0.3993, 0.7935], ["O", 0.7635, 0.1361, 0.7651], ["O", 0.599, 0.7843, 0.8623], ["O", 0.0598, 0.1928, 0.8363], ["La", 0.848, 0.5754, 0.3388], ["O", 0.4228, 0.0068, 0.3762], ["O", 0.3783, 0.3198, 0.6377], ["O", 0.1685, 0.4743, 0.4575], ["La", 0.1542, 0.2852, 0.4936], ["N", 0.2413, 0.9595, 0.6276], ["O", 0.0953, 0.0048, 0.3156], ["La", 0.9633, 0.9926, 0.3924], ["La", 0.1628, 0.5818, 0.261], ["La", 0.6409, 0.8811, 0.7679], ["Y", 0.8221, 0.6358, 0.5823], ["O", 0.1758, 0.4476, 0.3385], ["N", 0.0352, 0.7027, 0.2788], ["O", 0.1781, 0.2001, 0.4118], ["N", 0.0385, 0.591, 0.5567], ["N", 0.0329, 0.4125, 0.7752], ["La", 0.0365, 0.9743, 0.8358], ["La", 0.194, 0.3574, 0.6388], ["La", 0.2676, 0.873, 0.7652], ["O", 0.0574, 0.5228, 0.8887], ["N", 0.7567, 0.3374, 0.3613], ["Y", 0.2813, 0.3049, 0.8131], ["La", 0.5181, 0.8164, 0.3016], ["O", 0.7086, 0.4302, 0.5454], ["Y", 0.5081, 0.7351, 0.6246], ["O", 0.2106, 0.7877, 0.8487], ["O", 0.3916, 0.6294, 0.2466], ["O", 0.6315, 0.9087, 0.6752], ["N", 0.6731, 0.1782, 0.8704], ["O", 0.9257, 0.1463, 0.3352], ["La", 0.5227, 0.5324, 0.2471], ["O", 0.7496, 0.5774, 0.2472], ["O", 0.2315, 0.3346, 0.7337], ["O", 0.8798, 0.7457, 0.8692], ["O", 0.024, 0.3379, 0.2382], ["N", 0.3911, 0.3055, 0.283], ["Y", 0.1398, 0.7318, 0.6315], ["La", 0.8627, 0.3437, 0.5631], ["N", 0.681, 0.6913, 0.7501], ["Y", 0.2534, 0.6346, 0.3977], ["O", 0.6601, 0.1469, 0.5911], ["O", 0.046, 0.6096, 0.3902], ["La", 0.1362, 0.2223, 0.289], ["O", 0.0208, 0.7848, 0.7705], ["O", 0.0993, 0.9019, 0.4229], ["La", 0.5448, 0.1904, 0.322], ["O", 0.8408, 0.7863, 0.3522], ["O", 0.0811, 0.1027, 0.6623], ["N", 0.9954, 0.0678, 0.2237], ["O", 0.7211, 0.8684, 0.2591], ["O", 0.8008, 0.477, 0.8116], ["O", 0.9253, 0.3114, 0.6617], ["O", 0.3184, 0.513, 0.8323], ["O", 0.4667, 0.0725, 0.7295], ["Y", 0.9876, 0.6511, 0.8432], ["La", 0.4406, 0.9864, 0.5691], ["La", 0.181, 0.8604, 0.3388], ["La", 0.3132, 0.0813, 0.445], ["O", 0.6706, 0.353, 0.7071], ["La", 0.6666, 0.6062, 0.8344], ["H", 0.8111, 0.5654, 0.2249], ["H", 0.3625, 0.2397, 0.2514], ["H", 0.0655, 0.0775, 0.1964], ["H", 0.0339, 0.3247, 0.2009], ["H", 0.6365, 0.0765, 0.8702], ["H", 0.0437, 0.5247, 0.9263], ["H", 0.6458, 0.196, 0.9067], ["H", 0.6508, 0.8276, 0.8937]]}, "structure_after_r2scan": {"lattice_angstrom": [[11.46, 0.0, 0.0], [-5.73, 9.924, 0.0], [0.0, 0.0, 25.231]], "sites_fractional": [["Mo", 0.1784, 0.6877, 0.0582], ["Se", 0.8435, 0.3502, 0.9913], ["Se", 0.8447, 0.3516, 0.123], ["Mo", 0.3458, 0.0177, 0.0575], ["Se", 0.0125, 0.6858, 0.9909], ["Se", 0.0101, 0.6843, 0.1242], ["Mo", 0.1758, 0.1853, 0.0578], ["Se", 0.8466, 0.8533, 0.9909], ["Se", 0.8455, 0.8512, 0.1231], ["Mo", 0.3489, 0.5179, 0.0594], ["Se", 0.0113, 0.1845, 0.9902], ["Se", 0.0109, 0.1824, 0.1247], ["Mo", 0.5109, 0.8488, 0.0589], ["Se", 0.1846, 0.52, 0.9947], ["Se", 0.1784, 0.5184, 0.1234], ["Mo", 0.5101, 0.349, 0.0571], ["Se", 0.178, 0.019, 0.9916], ["Se", 0.1787, 0.0176, 0.123], ["Mo", 0.6797, 0.6843, 0.0564], ["Se", 0.3441, 0.3515, 0.9918], ["Se", 0.3453, 0.3496, 0.1249], ["Mo", 0.8484, 0.02, 0.0578], ["Se", 0.5109, 0.6829, 0.9923], ["Se", 0.5163, 0.6847, 0.1244], ["Mo", 0.6772, 0.1845, 0.0572], ["Se", 0.3467, 0.8518, 0.9921], ["Se", 0.3449, 0.8519, 0.1249], ["Mo", 0.8455, 0.5193, 0.0567], ["Se", 0.5103, 0.1837, 0.9913], ["Se", 0.5117, 0.1843, 0.1237], ["Mo", 0.0114, 0.8501, 0.0572], ["Se", 0.677, 0.5163, 0.9904], ["Se", 0.677, 0.5163, 0.1223], ["Mo", 0.0107, 0.3494, 0.0563], ["Se", 0.6778, 0.0153, 0.9927], ["Se", 0.6793, 0.019, 0.1235], ["O", 0.875, 0.9583, 0.765], ["O", 0.8003, 0.5908, 0.4325], ["La", 0.295, 0.1291, 0.696], ["La", 0.8555, 0.7819, 0.7129], ["La", 0.3825, 0.4056, 0.3812], ["O", 0.5056, 0.1088, 0.4861], ["O", 0.9862, 0.1838, 0.5528], ["La", 0.9273, 0.2958, 0.8432], ["La", 0.6699, 0.3516, 0.4511], ["N", 0.9297, 0.8476, 0.5461], ["La", 0.3177, 0.686, 0.8736], ["O", 0.3711, 0.5662, 0.6744], ["O", 0.9217, 0.6536, 0.6582], ["Y", 0.2676, 0.5539, 0.7499], ["La", 0.5954, 0.2485, 0.7976], ["La", 0.8099, 0.1105, 0.2501], ["O", 0.3319, 0.7518, 0.5987], ["O", 0.7664, 0.9316, 0.4477], ["O", 0.5645, 0.8593, 0.5404], ["O", 0.4691, 0.2668, 0.3966], ["La", 0.9799, 0.1796, 0.7286], ["O", 0.2896, 0.747, 0.3167], ["N", 0.2931, 0.7902, 0.4666], ["La", 0.6614, 0.1443, 0.6797], ["La", 0.9101, 0.8519, 0.2569], ["La", 0.0224, 0.7066, 0.471], ["La", 0.5266, 0.9324, 0.4429], ["O", 0.5994, 0.057, 0.2705], ["Y", 0.1156, 0.0248, 0.5824], ["O", 0.2929, 0.4596, 0.557], ["La", 0.5313, 0.4795, 0.6986], ["O", 0.1624, 0.6591, 0.7106], ["O", 0.3826, 0.7624, 0.7888], ["La", 0.6665, 0.6948, 0.4196], ["N", 0.209, 0.069, 0.7866], ["Y", 0.2468, 0.6254, 0.5269], ["O", 0.2631, 0.1702, 0.5233], ["O", 0.4986, 0.4881, 0.4611], ["O", 0.8487, 0.3051, 0.4694], ["O", 0.5834, 0.5609, 0.3378], ["N", 0.6248, 0.6105, 0.6152], ["O", 0.4859, 0.7408, 0.3896], ["La", 0.9227, 0.4793, 0.7219], ["La", 0.4874, 0.4171, 0.5538], ["La", 0.9521, 0.3446, 0.3872], ["La", 0.7976, 0.9601, 0.5389], ["O", 0.4937, 0.3748, 0.8145], ["O", 0.7644, 0.1398, 0.7632], ["O", 0.5795, 0.8027, 0.867], ["O", 0.0523, 0.1799, 0.8417], ["La", 0.8414, 0.5757, 0.338], ["O", 0.4246, 0.0049, 0.3706], ["O", 0.3778, 0.3155, 0.6335], ["O", 0.1789, 0.4798, 0.4537], ["La", 0.1538, 0.2889, 0.4925], ["N", 0.2423, 0.9576, 0.6255], ["O", 0.0954, 0.0129, 0.3094], ["La", 0.9655, 0.9987, 0.3904], ["La", 0.1666, 0.5827, 0.2589], ["La", 0.6266, 0.8873, 0.7678], ["Y", 0.8219, 0.6367, 0.5829], ["O", 0.1805, 0.45, 0.3351], ["N", 0.0325, 0.7044, 0.2702], ["O", 0.1781, 0.2039, 0.4086], ["N", 0.0441, 0.5912, 0.5549], ["N", 0.0519, 0.3964, 0.767], ["La", 0.0111, 0.96, 0.8342], ["La", 0.1978, 0.361, 0.6365], ["La", 0.2463, 0.8621, 0.7679], ["O", 0.0542, 0.5138, 0.8891], ["N", 0.7558, 0.3417, 0.3575], ["Y", 0.2692, 0.2918, 0.8139], ["La", 0.5151, 0.8325, 0.2993], ["O", 0.7104, 0.4347, 0.5435], ["Y", 0.5111, 0.7339, 0.6232], ["O", 0.1839, 0.7778, 0.8523], ["O", 0.3985, 0.637, 0.2458], ["O", 0.6241, 0.907, 0.6757], ["N", 0.6704, 0.1476, 0.8722], ["O", 0.9271, 0.1516, 0.332], ["La", 0.5367, 0.5446, 0.2502], ["O", 0.7635, 0.5946, 0.2408], ["O", 0.2667, 0.3376, 0.7319], ["O", 0.8358, 0.7154, 0.873], ["O", 0.0219, 0.3421, 0.237], ["N", 0.3939, 0.3149, 0.2802], ["Y", 0.1412, 0.7289, 0.631], ["La", 0.8654, 0.3367, 0.562], ["N", 0.6434, 0.6755, 0.7572], ["Y", 0.2564, 0.6406, 0.3952], ["O", 0.6581, 0.143, 0.5901], ["O", 0.0471, 0.6128, 0.3851], ["La", 0.1429, 0.2353, 0.2885], ["O", 0.9876, 0.7484, 0.7738], ["O", 0.0986, 0.902, 0.419], ["La", 0.5402, 0.1988, 0.3194], ["O", 0.846, 0.7937, 0.3486], ["O", 0.0892, 0.1161, 0.6567], ["N", 0.005, 0.0808, 0.2134], ["O", 0.7194, 0.8793, 0.257], ["O", 0.8265, 0.4356, 0.8131], ["O", 0.9079, 0.3032, 0.661], ["O", 0.337, 0.5161, 0.835], ["O", 0.46, 0.0628, 0.7367], ["Y", 0.9594, 0.6354, 0.8485], ["La", 0.4403, 0.9826, 0.5669], ["La", 0.1755, 0.861, 0.335], ["La", 0.3118, 0.081, 0.4441], ["O", 0.6596, 0.3501, 0.7118], ["La", 0.608, 0.6004, 0.8428], ["H", 0.8535, 0.6043, 0.2346], ["H", 0.3622, 0.2507, 0.2479], ["H", 0.0865, 0.0695, 0.2041], ["H", 0.0303, 0.3268, 0.1998], ["H", 0.6392, 0.0472, 0.872], ["H", 0.0358, 0.4981, 0.9264], ["H", 0.6443, 0.1627, 0.9092], ["H", 0.6418, 0.8525, 0.8951]]}, "definitions": "The barrier for holes is the channel's valence edge less the insulator's, and that for electrons is the insulator's conduction edge less the channel's. By our own rule, the glass's valence edge passes over one filled level for every 20 anions, which in oxides usually puts it 0.2 to 0.7 eV under the highest, and with nitrogen can put it further. Its conduction edge passes over up to as many empty levels that are spread over fewer than ten atoms.", "notes_on_the_results": {"why_null": "Most of this design's stacks have no gap, so charge can cross their interfaces and pin the line-up. The mean barriers are left null, as are those of each stack with no gap."}, "run_times": ["r²SCAN and HSE06 on the channel in our DFT code, 2 runs (3 to 12 atoms): 10 to 58 s each on 16 vCPUs (AMD EPYC).", "melt, quench and vibrations of the glass with PET-MAD, 6 runs (92 atoms): 670 to 2,050 s each on 4 vCPUs (AMD EPYC, Intel Xeon).", "r²SCAN relaxation of the glass in our DFT code, 6 runs (92 atoms): 387 to 1,083 s each on 16 vCPUs (AMD EPYC, Intel Xeon).", "levels of the glass in our DFT code, once with HSE06 and twice with dielectric-dependent PBE0, 6 runs (92 atoms): 293 to 588 s each on 16 vCPUs (AMD EPYC, Intel Xeon).", "melt and quench of the film with PET-MAD, 16 runs (118 atoms): 1,355 to 2,340 s each on 4 vCPUs (AMD EPYC).", "relaxation of the sheet on the film with PET-MAD and D3, 16 runs (154 atoms): 227 to 676 s each on 4 vCPUs (AMD EPYC, Intel Xeon).", "r²SCAN+rVV10 relaxation of the stack in our DFT code, 16 runs (154 atoms): 108 to 465 s each on 16 vCPUs (AMD EPYC, Intel Xeon)."]}